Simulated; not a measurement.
{"reaction": "Ti(NMe2)3(OtBu) → Ti(NMe2)3(OH) + Me2C=CH2", "what": "Loss of an alkene from OtBu in (tert-butoxo)tris(dimethylamido)titanium, in the gas", "ligands": {"NMe2": "dimethylamido", "OtBu": "tert-butoxo", "OH": "hydroxo"}, "about": "Each species is calculated as one uncharged molecule in vacuum, in its lowest form found, whatever its form in a real solid, liquid or vapour. Molecules are chosen to fill series, and some have never been made.", "series": ["Loss of an alkene from OtBu in M(NMe2)3(OtBu), in the gas", "Loss of an alkene from X in Ti(NMe2)3X, in the gas", "Loss of an alkene from OtBu in Ti(OtBu)Z3, in the gas"], "method": {"program": "The DFT code, in Gaussian basis sets, with all electrons and scalar relativity (X2C).", "structures": "Shapes, conformers and spins were searched with the learned potential OrbMol-v2. The lowest few of each spin were then relaxed in PBE0-D3(BJ), which also gave the harmonic vibrations. That used x2c-TZVPPall on C and H, and the energies' basis on other atoms.", "energies": "Single points on those structures, each with a search for lower electronic states, in x2c-TZVPPall (quadruple zeta from K on) with added diffuse functions, and with no counterpoise correction. Open shells are unrestricted, and so is a singlet where that lowers it. Each species has the spin that is lowest in ωB97M-V, which is the main method. ωB97M(2) is a double hybrid.", "CCSD(T)": "On restricted Hartree–Fock orbitals, in x2c-TZVPPall, plus MP2's change on going to x2c-QZVPPall with added diffuse functions. Hf to Hg instead have cc-pwCVTZ-PP and cc-pwCVQZ-PP, with core potentials. The valence is correlated, with any shells just under it, and the rest is frozen. It isn't extrapolated to a complete basis.", "thermal_terms": "An ideal gas at 1 bar, of rigid rotors with PBE0-D3(BJ)'s unscaled harmonic vibrations. The entropy of modes under about 100 cm⁻¹ is damped by Grimme's formula. Only one conformer counts, so entropies and free energies of floppy molecules are rough. All the methods share these terms, and the spin–orbit shift.", "charges_and_bond_orders": "Intrinsic charges and spin populations come from the DFT code's own form of intrinsic atomic orbitals, and bond orders are Wiberg–Mayer indices in similar orbitals.", "spin_orbit_coupling": "Only degenerate radicals' first-order lowering is counted, from their PBE0 orbitals, or for a free atom from the DFT code's built-in PBE atom."}, "check_against_measurements": "This kind of step is unchecked, as the check had no such case. On 16 measured enthalpies of reductive elimination (of H2, CH4, SiH4 or a halogen, mostly from groups 13 and 14), ωB97M-V is off by a mean of 11 kJ/mol (3.7%), and passes the marks that were set beforehand.", "check_of_the_search": "Of 139 random reactions that were searched again, with 2.5 times the effort and other random starts, 0 of 263 species and 2 of 32 saddles came out over 4 kJ/mol lower. The largest fall in a barrier was 41 kJ/mol (13%). The reaction enthalpies moved by a mean of 0.1 kJ/mol (0.04%). That leaves out 1 whose repeat hadn't ended.", "products_less_reactants": {"enthalpy_at_298_K_kJ_per_mol": {"ωB97M-V": 75.0, "PBE0-D3(BJ)": 81.1, "r²SCAN-D4": 77.0, "ωB97M(2)": 80.7, "CCSD(T)": 79.1}, "agreement": "The 5 values agree on its sign. They span 6 kJ/mol, or 8% of ωB97M-V's.", "its_parts_kJ_per_mol": {"ωB97M-V electronic energy": 85.7, "spin–orbit shift": 0.0, "PBE0-D3(BJ) zero-point energy": -13.0, "heating to 298 K": 2.4}, "PBE0-D3(BJ)_entropy_at_298_K_J_per_mol_K": 188, "ωB97M-V_Gibbs_energy_at_1_bar_kJ_per_mol": {"298 K": 19, "500 K": -22, "700 K": -63}, "D3(BJ)_dispersion's_part_of_PBE0's_value_kJ_per_mol": 20.2}, "barrier": {"path": "One step, in the reactant's spin, in which a hydrogen moves from the alkyl group's second carbon to the ligand's donor atom, whose bond to that group breaks. No other mechanism was searched, and one may be faster.", "search": "It's the lowest found in 48 tries with the learned potential OrbMol-v2, refined in ωB97M-V. Only the potential's own saddle, which lies close by, was followed downhill to both sides.", "check_against_measurements": "This kind of step is unchecked, as the check had no such case. A check on 9 measured activation energies (of β-hydride elimination from alkyls of B, Al and Ga, and of the decay of SiH4, Si2H6 and GeH4) missed its marks, as only 5 gave a saddle in PBE0. With ωB97M-V added for such saddles, 9 of the same cases give one, and ωB97M-V is off by a mean of 10 kJ/mol (6.3%), and most on Si2H6, whose saddle lies under its products. Its changes between like molecules are 83% off, and too few are clear for a verdict.", "notes": ["PBE0-D3(BJ) gave no saddle here that could be followed down to both sides, so for this barrier the structures and vibrations of the saddle and the reactants are ωB97M-V's."], "from_the_separate_reactants_to_the_saddle_without_tunnelling": {"enthalpy_at_298_K_kJ_per_mol": {"ωB97M-V": 245.7, "PBE0-D3(BJ)": 240.8, "r²SCAN-D4": 224.5, "ωB97M(2)": 246.0, "CCSD(T)": 256.0}, "agreement": "The 5 values agree on its sign. They span 32 kJ/mol, or 13% of ωB97M-V's.", "its_parts_kJ_per_mol": {"ωB97M-V electronic energy": 265.1, "spin–orbit shift": 0.0, "ωB97M-V zero-point energy": -20.1, "heating to 298 K": 0.7}, "ωB97M-V_entropy_at_298_K_J_per_mol_K": 3, "ωB97M-V_Gibbs_energy_at_1_bar_kJ_per_mol": {"298 K": 245, "500 K": 244, "700 K": 243}, "D3(BJ)_dispersion's_part_of_PBE0's_value_kJ_per_mol": -3.0}, "saddle_in_ωB97M-V_with_PBE0's_charges_and_orders": {"imaginary_wavenumber_cm⁻¹": 1206, "breaking": [{"bond": "C–H", "length_Å": 1.216, "order": 0.56}, {"bond": "O–C", "length_Å": 2.313, "order": 0.17}], "forming": [{"bond": "O–H", "length_Å": 1.525, "order": 0.2}], "moving_hydrogen's_intrinsic_charge_e": 0.32, "centre's_intrinsic_charge_e": 1.34, "atoms_Å": "Ti 0.000 0.000 0.000; C 1.989 -1.888 -1.371; N 0.687 -1.265 -1.327; C -0.193 -1.807 -2.338; H 2.490 -1.733 -2.341; H 2.633 -1.478 -0.593; H 1.929 -2.977 -1.225; H -1.189 -1.365 -2.261; H -0.311 -2.896 -2.240; H 0.182 -1.625 -3.359; C 1.734 -0.784 2.238; N 1.429 0.235 1.258; C 2.271 1.398 1.417; H 1.605 -0.415 3.265; H 2.770 -1.138 2.146; H 1.080 -1.650 2.117; H 3.333 1.153 1.269; H 1.996 2.168 0.696; H 2.179 1.832 2.422; C -2.844 -0.112 0.986; N -1.592 -0.791 0.734; C -1.640 -2.178 1.141; H -2.788 0.923 0.652; H -3.099 -0.111 2.055; H -3.678 -0.597 0.458; H -0.714 -2.692 0.876; H -2.463 -2.713 0.646; H -1.789 -2.287 2.225; C 0.275 3.620 -2.145; C 0.382 2.364 -2.778; C 1.661 1.626 -2.807; C -0.756 1.815 -3.551; O -0.368 1.504 -0.766; H 1.196 4.127 -1.885; H -0.073 2.934 -1.204; H -0.565 4.247 -2.418; H 1.494 0.574 -2.571; H 2.043 1.697 -3.833; H 2.396 2.053 -2.129; H -1.704 2.188 -3.172; H -0.752 0.730 -3.552; H -0.634 2.170 -4.581"}}, "rates": {"method": "Transition-state theory for this one path, with no tunnelling or recrossing. It's capped where the step or its reverse would outrun the collisions of hard spheres 5 Å across. It's the forward rate alone, in the high-pressure limit, so a small molecule at a reactor's pressure can be far slower, and a surface far faster. The rates aren't checked against measurements, and an error of 10 kJ/mol changes one 8-fold at 300 °C. The methods share their entropies, whose error can be tenfold too, and isn't in the spread.", "200 °C": {"log10_of_the_rate_per_s": {"ωB97M-V": -13.9, "PBE0-D3(BJ)": -13.4, "r²SCAN-D4": -11.6, "ωB97M(2)": -14.0, "CCSD(T)": -15.1}, "spread_across_methods_in_powers_of_ten": 3.5, "in_ωB97M-V": {"set_by": "the saddle", "ΔH_kJ_per_mol": 246, "log10_of_the_prefactor_of_exp(−ΔH/RT)_per_s": 13.2}}, "300 °C": {"log10_of_the_rate_per_s": {"ωB97M-V": -9.1, "PBE0-D3(BJ)": -8.7, "r²SCAN-D4": -7.2, "ωB97M(2)": -9.1, "CCSD(T)": -10.0}, "spread_across_methods_in_powers_of_ten": 2.9, "in_ωB97M-V": {"set_by": "the saddle", "ΔH_kJ_per_mol": 246, "log10_of_the_prefactor_of_exp(−ΔH/RT)_per_s": 13.3}}, "400 °C": {"log10_of_the_rate_per_s": {"ωB97M-V": -5.7, "PBE0-D3(BJ)": -5.3, "r²SCAN-D4": -4.1, "ωB97M(2)": -5.7, "CCSD(T)": -6.5}, "spread_across_methods_in_powers_of_ten": 2.4, "in_ωB97M-V": {"set_by": "the saddle", "ΔH_kJ_per_mol": 246, "log10_of_the_prefactor_of_exp(−ΔH/RT)_per_s": 13.4}}}, "species": [{"species": "Ti(NMe2)3(OtBu)", "name": "(tert-butoxo)tris(dimethylamido)titanium", "formula": "C10H27N3OTi", "spin": "singlet", "starts_relaxed": {"by the learned potential": 40, "by DFT, until clearly higher": 2}, "in_PBE0-D3(BJ)": {"bonds_to_the_centre": [{"ligand": "NMe2", "count": 3, "distances_Å": {"Ti–N": 1.894}, "bond_order": 0.99, "relaxed_force_constant_N_per_m": 316, "ligand's_intrinsic_charge_e": -0.31}, {"ligand": "OtBu", "count": 1, "distances_Å": {"Ti–O": 1.802}, "bond_order": 0.92, "relaxed_force_constant_N_per_m": 335, "ligand's_intrinsic_charge_e": -0.4}], "angles_degrees": {"N–Ti–N": [106, 107, 108], "N–Ti–O": [111, 113]}, "centre's_charge_e": {"intrinsic": 1.35, "Bader": 2.16}, "dipole_moment_D": 0.46, "highest_filled_level_eV": -5.86, "orbital_gap_eV": 5.52, "zero_point_energy_kJ_per_mol": 971.8, "entropy_at_298_K_J_per_mol_K": 664, "strongest_harmonic_infrared_bands_[cm⁻¹,km/mol]": [[995, 404], [1074, 300], [1232, 350], [2967, 701], [3000, 273]], "atoms_Å": "Ti 0.000 0.000 0.000; C -0.023 -0.959 -2.717; N 0.490 -1.190 -1.390; C 1.398 -2.303 -1.333; H -0.585 -1.828 -3.088; H -0.699 -0.101 -2.728; H 0.782 -0.757 -3.437; H 1.780 -2.432 -0.320; H 2.256 -2.162 -2.007; H 0.904 -3.239 -1.633; C 1.057 -1.046 2.610; N 1.216 -0.225 1.440; C 2.449 0.522 1.449; H 1.091 -0.448 3.532; H 1.856 -1.799 2.687; H 0.102 -1.572 2.581; H 3.325 -0.143 1.464; H 2.526 1.153 0.561; H 2.520 1.176 2.331; C -2.324 0.209 1.630; N -1.699 -0.586 0.603; C -2.525 -1.675 0.162; H -1.669 1.027 1.944; H -2.547 -0.391 2.525; H -3.271 0.652 1.289; H -2.015 -2.246 -0.614; H -3.483 -1.320 -0.246; H -2.762 -2.360 0.989; C -2.004 2.768 -1.366; C -0.552 2.952 -0.941; C -0.464 3.883 0.262; C 0.276 3.497 -2.097; O -0.020 1.707 -0.576; H -2.585 2.342 -0.546; H -2.065 2.088 -2.218; H -2.453 3.720 -1.653; H 0.573 3.976 0.588; H -0.844 4.877 0.019; H -1.051 3.483 1.092; H 0.235 2.810 -2.944; H 1.318 3.607 -1.794; H -0.096 4.471 -2.422"}}, {"species": "Ti(NMe2)3(OH)", "name": "tris(dimethylamido)(hydroxo)titanium", "formula": "C6H19N3OTi", "spin": "singlet", "starts_relaxed": {"by the learned potential": 32, "by DFT, until clearly higher": 1}, "in_PBE0-D3(BJ)": {"bonds_to_the_centre": [{"ligand": "NMe2", "count": 3, "distances_Å": {"Ti–N": 1.894}, "bond_order": 0.97, "relaxed_force_constant_N_per_m": 306, "ligand's_intrinsic_charge_e": -0.31}, {"ligand": "OH", "count": 1, "distances_Å": {"Ti–O": 1.833}, "bond_order": 0.88, "relaxed_force_constant_N_per_m": 293, "ligand's_intrinsic_charge_e": -0.46}], "angles_degrees": {"N–Ti–N": [106, 107, 108], "N–Ti–O": [111, 112, 113]}, "centre's_charge_e": {"intrinsic": 1.37, "Bader": 2.17}, "dipole_moment_D": 1.07, "highest_filled_level_eV": -5.94, "orbital_gap_eV": 5.53, "zero_point_energy_kJ_per_mol": 675.5, "entropy_at_298_K_J_per_mol_K": 562, "strongest_harmonic_infrared_bands_[cm⁻¹,km/mol]": [[605, 217], [720, 161], [994, 431], [2970, 680], [3005, 254]], "atoms_Å": "Ti 0.000 0.000 0.000; C 1.227 0.940 2.587; N 0.289 1.105 1.511; C -0.498 2.307 1.633; H 0.715 0.861 3.558; H 1.917 1.793 2.658; H 1.817 0.034 2.445; H -1.178 2.415 0.784; H 0.136 3.205 1.663; H -1.105 2.301 2.549; C -2.117 -1.799 -0.706; N -1.464 -1.128 0.391; C -2.096 -1.384 1.656; H -1.632 -1.557 -1.655; H -3.173 -1.505 -0.790; H -2.088 -2.891 -0.584; H -2.076 -2.455 1.905; H -1.585 -0.842 2.452; H -3.151 -1.074 1.651; C 2.739 -0.469 -0.494; N 1.505 -1.131 -0.150; C 1.647 -2.553 -0.013; H 3.141 -0.822 -1.454; H 2.592 0.613 -0.575; H 3.513 -0.634 0.270; H 2.012 -3.016 -0.942; H 0.689 -3.006 0.240; H 2.366 -2.811 0.778; O -0.326 0.987 -1.510; H 0.118 1.145 -2.340"}}, {"species": "Me2C=CH2", "name": "isobutene", "formula": "C4H8", "smiles": "C=C(C)C", "spin": "singlet"}], "run_times": ["search over shapes, conformers and spins, with the learned potential OrbMol-v2, 3 runs (12 to 42 atoms): 18 to 476 s each on 4 vCPUs (AMD EPYC, Intel Xeon).", "PBE0-D3(BJ) relaxations and vibrations, in the DFT code, 2 runs (30 to 42 atoms): 169 to 774 s each on 16 vCPUs (AMD EPYC).", "single points in four functionals, with PBE0's charges and bond orders, in the DFT code, 4 runs (30 to 42 atoms): 147 to 428 s each on 16 vCPUs (AMD EPYC).", "PBE0-D3(BJ) relaxations and vibrations, in the DFT code (12 atoms): 16 s on 4 vCPUs (AMD EPYC).", "single points in four functionals, with PBE0's charges and bond orders, in the DFT code (12 atoms): 53 s on 4 vCPUs (AMD EPYC).", "CCSD(T) in a triple-zeta basis, and MP2 in a quadruple-zeta one, in the DFT code, 4 runs (30 to 42 atoms): 52 to 175 s each on one H200.", "CCSD(T) in a triple-zeta basis, and MP2 in a quadruple-zeta one, in the DFT code (12 atoms): 16 s on 8 vCPUs (AMD EPYC).", "search for the saddle point, with the learned potential OrbMol-v2 (42 atoms): 1,677 s on 4 vCPUs (AMD EPYC).", "PBE0-D3(BJ) saddle search and vibrations, in the DFT code (42 atoms): 172 s on 16 vCPUs (AMD EPYC).", "ωB97M-V saddle search, relaxations and vibrations, in the DFT code (42 atoms): 594 s on 32 vCPUs (AMD EPYC)."]}